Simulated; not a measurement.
{"formula": "V2Pd8Cu", "space_group": "C2/m", "property": "relaxed structure and formation energy", "method": {"name": "r²SCAN", "program": "dft", "known_error": "On magnetic metals in our tests, it missed measured formation enthalpies by 0.08 eV per atom and volumes by 2% on average. Its competing phases and elements may have used any of our builds. Put on one zero, their energies agreed within 0.13 meV per atom in nine of ten, but about one magnetic run in fifty ended in another state."}, "notes": ["A learned potential took the relaxation's first steps, and DFT finished it. No distortion of lower symmetry was looked for, except any that an order of spins or orbitals brings, so the crystal may be unstable against one.", "The hull is built from a list of measured and predicted phases of these elements, in the same method. Most of those were relaxed by a learned potential and then loosely by DFT, which in a few left the potential's cell as it was.", "In our tests the cohesive energies of 22 transition metals missed by 0.4 eV per atom on average, and a compound carries its elements' errors in proportion.", "The states at the Fermi level are averaged over about 0.1 eV.", "A label such as Pd1 counts that element's sites, in the structure's order.", "The formation energy is relative to bcc V, fcc Pd (ferromagnetic in r²SCAN, unlike the real metal; the moments lower that metal by about 10 meV per Pd atom) and fcc Cu.", "Our list of phases has no other structure of this formula, so none was compared.", "r²SCAN can give a metal moments that are too large, or that the real one lacks, and can choose the wrong order."], "caution": "Some of these results are doubtful; see the notes after them.", "structure": {"cell": {"a": 13.776, "b": 3.92, "c": 6.105, "beta": 105.79}, "sites": [["V", "4i", 0.2752, 0, 0.3536], ["Pd", "4i", 0.0976, 0, 0.4576], ["Pd", "4i", 0.1798, 0, 0.9163], ["Pd", "4i", 0.357, 0, 0.8032], ["Pd", "4i", 0.4548, 0, 0.2691], ["Cu", "2a", 0, 0, 0]], "relaxed_in": "r²SCAN", "before_relaxation": {"source": "a calculated one from the Alexandria database", "space_group": "C2/m", "cell": {"a": 13.905, "b": 3.937, "c": 6.182, "beta": 105.83}, "sites": [["V", "4i", 0.2758, 0, 0.3504], ["Pd", "4i", 0.0993, 0, 0.4593], ["Pd", "4i", 0.1803, 0, 0.9161], ["Pd", "4i", 0.3554, 0, 0.7999], ["Pd", "4i", 0.4548, 0, 0.2688], ["Cu", "2a", 0, 0, 0]]}}, "values": {"formation_energy_eV_per_atom": -0.205, "energy_above_hull_meV_per_atom": 31, "cohesive_energy_eV_per_atom": 4.39, "band_gap_eV": 0.0, "states_at_fermi_level_per_eV_per_atom": 0.75, "unenhanced_sommerfeld_coefficient_mJ_per_K2_per_mol_of_atoms": 1.76, "density_g_per_cm3": 10.64, "volume_Å3_per_atom": 14.42, "magnetic_order": "ferromagnetic", "kind_of_order_is_decided_in_this_method": false, "net_moment_μB_per_formula_unit": 3.54, "dimensions_of_bonding": 3, "is_polar": false, "nearest_neighbours_Å": {"V–Pd": 2.64, "Pd–Cu": 2.66}, "neighbours": {"V": "10 Pd at 2.64 to 2.74 Å and 2 V at 2.86 Å [cuboctahedron]", "Pd1": "3 V (2 at 2.67 and 1 at 2.69 Å), 8 Pd at 2.70 to 2.87 Å and 1 Cu at 2.75 Å [cuboctahedron]", "Pd2": "3 V (1 at 2.64 and 2 at 2.74 Å), 1 Cu at 2.66 Å and 8 Pd at 2.71 to 2.75 Å [cuboctahedron]", "Pd3": "3 V at 2.67 Å, 7 Pd at 2.70 to 2.80 Å and 2 Cu at 2.81 Å [cuboctahedron]", "Pd4": "1 V at 2.66 Å, 9 Pd at 2.72 to 2.80 Å and 2 Cu at 2.74 Å [cuboctahedron]", "Cu": "12 Pd at 2.66 to 2.81 Å [cuboctahedron]"}, "shortest_distances_of_other_pairs_Å": {"V–Cu": 3.82, "Cu–Cu": 3.92}, "lowest_mixture_of_other_formulas": [{"formula": "VPd3", "space_group": "I4/mmm", "share_of_atoms": 0.545, "formation_energy_eV_per_atom": -0.278, "structure_is_from": "the Materials Project"}, {"formula": "VPd5", "space_group": "Cmmm", "share_of_atoms": 0.273, "formation_energy_eV_per_atom": -0.224, "structure_is_from": "Alexandria"}, {"formula": "PdCu", "space_group": "Pm-3m", "share_of_atoms": 0.182, "formation_energy_eV_per_atom": -0.124, "structure_is_from": "the Materials Project"}], "energy_above_that_mixture_meV_per_atom": 31}, "notes_on_the_results": {"notes": ["Another state ties with parallel spins, which are shown by convention.", "The magnetic order is undecided, since the lowest states are too close to rank with confidence."]}, "run_times": {"relaxation_and_ground_state": ["The learned potential PET-OMat, first guess at the structure, which DFT may not use (11 atoms): 11 s on 4 vCPUs (Intel Xeon).", "r²SCAN single point, 2 runs (11 atoms): 21 s (72 k-points, spin-polarised) and 23 s (336 k-points, light settings) on 4 vCPUs (AMD EPYC).", "r²SCAN single point, 21 runs (spin-polarised): from 13 s (11 atoms, 336 k-points, light settings) to 5.0 min (44 atoms, 192 k-points) on 16 vCPUs (AMD EPYC), summing to 17 min.", "r²SCAN relaxation, 3 runs (spin-polarised, 5 steps): from 26 s (11 atoms, 240 k-points) to 3.3 min (44 atoms, 72 k-points) on 16 vCPUs (AMD EPYC), summing to 5.7 min.", "r²SCAN single point with band energies (11 atoms, 768 k-points, bands at 404 k-points, spin-polarised): 76 s on 16 vCPUs (AMD EPYC).", "Together these used 6.5 vCPU-hours."]}}